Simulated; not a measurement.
{"formula": "MnIn2SnO6", "space_group": "R-3", "property": "relaxed structure and formation energy", "method": {"name": "r²SCAN+U (U = 1.7 eV on Mn)", "program": "dft", "known_error": "On oxides and halides with a U in our tests, it missed measured formation enthalpies by 0.03 eV per atom and volumes by 1% on average. Its competing phases and elements may have used any of our builds. Put on one zero, their energies agreed within 0.13 meV per atom in nine of ten, but about one magnetic run in fifty ended in another state."}, "notes": ["A learned potential took the relaxation's first steps, and DFT finished it. No distortion of lower symmetry was looked for, except any that an order of spins or orbitals brings, so the crystal may be unstable against one.", "The values with spin–orbit coupling rest on a further run, with no atom moved and the spins started along c. All the others leave it out.", "The hull is built from a list of measured and predicted phases of these elements, in the same method. Most of those were relaxed by a learned potential and then loosely by DFT, which in a few left the potential's cell as it was.", "The energies of the metals with a U, and of O₂, F₂ and Cl₂, each have a shift that is fitted to measured formation enthalpies.", "Our list of phases has no other structure of this formula, so none was compared.", "Its gap is called direct or indirect in the zone of the magnetic cell, which is twice as large as the crystal's primitive cell and folds its bands.", "In our tests on oxides of divalent Mn or Ni, the gap in r²SCAN with a U was mostly too narrow, by up to 1.8 eV.", "r²SCAN+U can choose the wrong magnetic order, or give one to a crystal that really has none."], "values": {"formation_energy_eV_per_atom": -1.872, "energy_above_hull_meV_per_atom": 89, "band_gap_eV": 0.9, "gap_is_direct": false, "least_direct_gap_eV": 0.93, "density_g_per_cm3": 6.35, "volume_Å3_per_atom": 13.05, "magnetic_order": "antiferromagnetic", "kind_of_order_is_decided_in_this_method": true, "net_moment_μB_per_formula_unit": 0.0, "formation_energy_with_spin_orbit_eV_per_atom": -1.868, "band_gap_with_spin_orbit_eV": 0.9, "dimensions_of_bonding": 3, "is_polar": false, "nearest_neighbours_Å": {"Sn–O": 2.09, "In–O": 2.11, "Mn–O": 2.21}, "neighbours": {"Mn": "6 O at 2.21 Å [MnO₆ octahedron, angles 83 to 97°]", "In": "6 O (3 at 2.11 and 3 at 2.33 Å)", "Sn": "6 O at 2.09 Å [SnO₆ octahedron, angles 84 to 96°]", "O": "1 Sn at 2.09 Å, 2 In at 2.11 and 2.33 Å and 1 Mn at 2.21 Å"}, "shortest_distances_of_other_pairs_Å": {"Mn–In": 3.01, "In–Sn": 3.22, "In–In": 3.34}, "lowest_mixture_of_other_formulas": [{"formula": "In2O3", "space_group": "Ia-3", "share_of_atoms": 0.5, "formation_energy_eV_per_atom": -1.94, "structure_is_from": "the Materials Project"}, {"formula": "Mn2SnO4", "space_group": "Imma", "share_of_atoms": 0.35, "formation_energy_eV_per_atom": -1.989, "structure_is_from": "the Materials Project"}, {"formula": "SnO2", "space_group": "P4_2/mnm", "share_of_atoms": 0.15, "formation_energy_eV_per_atom": -1.968, "structure_is_from": "the Materials Project"}], "energy_above_that_mixture_meV_per_atom": 89}, "structure": {"cell": {"a": 5.496, "c": 14.967}, "sites": [["Mn", "3a", 0, 0, 0], ["In", "6c", 0, 0, 0.2014], ["Sn", "3b", 0, 0, 0.5], ["O", "18f", 0.0109, 0.3753, 0.7613]], "relaxed_in": "r²SCAN+U (U = 1.7 eV on Mn)", "before_relaxation": {"source": "a calculated one from the Open Quantum Materials Database", "space_group": "R-3", "cell": {"a": 5.521, "c": 14.621}, "sites": [["Mn", "3a", 0, 0, 0], ["In", "6c", 0, 0, 0.2059], ["Sn", "3b", 0, 0, 0.5], ["O", "18f", 0.0098, 0.3748, 0.7589]]}}, "notes_on_the_results": {"notes": ["Through its 6 O, Mn shares faces with 2 In, and corners with 6 In and 6 Sn. Through its 6 O, In shares a face with 1 Mn, edges with 3 In and 3 Sn, and corners with 3 Mn. Through its 6 O, Sn shares edges with 6 In, and corners with 6 Mn.", "The formation energy is relative to Mn's fitted energy, tetragonal In, grey Sn and O₂'s fitted energy.", "Occupations of the d shells' natural orbitals, out of 1 for each spin, with U = 1.7 eV on Mn: Mn, majority 1.00 × 3, 0.99 × 2 and minority 0.09 × 2, 0.03, 0.02 × 2."]}, "run_times": {"relaxation_and_ground_state": ["The learned potential PET-OMat, first guess at the structure, which DFT may not use (10 atoms): 9 s on 4 vCPUs (AMD EPYC).", "r²SCAN+U single point, 5 runs (spin-polarised): from 7 s (20 atoms, 49 k-points, light settings) to 12 s (10 atoms, 128 k-points, light settings) on 4 vCPUs, summing to 45 s.", "r²SCAN+U single point, 6 runs (spin-polarised): from 8 s (20 atoms, 64 k-points, light settings) to 11 s (20 atoms, 196 k-points) on 16 vCPUs (AMD EPYC), summing to 57 s.", "r²SCAN+U relaxation (10 atoms, 162 k-points, spin-polarised, 6 steps): 10 s on 16 vCPUs (AMD EPYC).", "r²SCAN+U single point with band energies, 3 runs (20 atoms, spin-polarised): from 7 s (49 k-points, bands at 9 k-points) to 18 s (196 k-points, bands at 98 k-points) on 16 vCPUs (AMD EPYC), summing to 38 s.", "r²SCAN+U+SOC single point with band energies (20 atoms, 49 k-points, bands at 9 k-points): 18 s on 16 vCPUs (AMD EPYC).", "Together these used 36 vCPU-minutes."]}}